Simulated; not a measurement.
{"material": "amorphous B₅₅C₄₅ at 2.778 g/cm³", "family": "covalent amorphous films", "design": {"base": "B", "second": "C", "second_percent": 45, "third": null, "third_percent": 0, "fourth": null, "fourth_percent": 0, "packing": 97}, "nominal_atomic_percent": {"B": 55.0, "C": 45.0}, "method": "One cell of this glass, which learned potentials quenched from the melt and DFT then relaxed. One cell's values scatter about the glass's. Springs hindered gas molecules from forming while it was hot, and where there is Si they also hinder any O from bonding to C or H. The density is an input. So fast a quench leaves far more dangling bonds than a real film has, and the composition may really crystallise or unmix. VASP then calculated the cells in r²SCAN+rVV10 at one k-point, without spin. A cell counts as relaxed if no force is over 0.15 eV/Å. A learned potential proposes how the ions follow a strain or a field, and directions in which it slides are pinned. That can leave one cell's modulus a fifth too high. The moduli are Voigt's averages, an upper bound. Neighbours are counted within 0.4 Å of the sum of their covalent radii but not across four-membered rings, and their means are over the atoms other than hydrogen. The mean bond length averages each kind of bond's median, and leaves out bonds to hydrogen. The formation energy is from the elements' crystals and molecules, whose runs had their own cutoff and k-meshes, with no correction. The electrons' responses are plain r²SCAN's. The spectrum is of independent electrons on a finer mesh, with the empty bands raised by HSE06's shift. The index is at 633 nm, from ε∞ in a finite field, with that spectrum's dispersion. A defect's absorption can pull a cell's index below √ε∞.", "check_against_measurements": {"summary": "Against measurements on deposited films, at their measured densities, this method's mean error, and its root-mean-square error in a change, were: Young's modulus 15% high and 31% (9 cases, and 4 with no value); index 31% high and 76% (10 cases, and 7 with no value); dielectric constant κ 4% low and 23% (13 cases, and 1 with no value). Over amorphous materials of all sorts, they were 1% high and 2% for 50 bond lengths, and 1% high and 13% for 53 coordination numbers. The index did no better than predicting no change. No formation energy or thermal conductivity was compared.", "properties": {"Young's modulus": {"bar": "missed, with an error in a change of 31%, against a bar of 22% and 143% for predicting no change", "least_change_taken_as_resolved": "37%"}, "dielectric constant κ": {"bar": "missed, with an error in a change of 23%, against a bar of 15% and 40% for predicting no change", "least_change_taken_as_resolved": "27%"}, "mean bond length": {"bar": "missed, with an error in a change of 2.7% among films, against a bar of 2% and 22% for predicting no change", "least_change_taken_as_resolved": "4%"}, "mean coordination number": {"bar": "missed, with an error in a change of 13% (15% among films), against a bar of 10% and 69% for predicting no change", "least_change_taken_as_resolved": "17%"}}, "failed": {"refractive index": "an error in a change of 76%, against a bar of 3.5% and 18% for predicting no change"}}, "atoms_in_the_cell": {"B": 54, "C": 44}, "density_g_per_cm3": 2.778, "youngs_modulus_gpa": 459.549, "mean_coordination": 4.592, "mean_bond_length_angstrom": 1.65, "formation_energy_ev_per_atom": 0.386, "pressure_gpa": 11.383, "bulk_modulus_gpa": 295.541, "shear_modulus_gpa": 185.176, "hse06_gap_between_levels_at_gamma_ev": 0.365, "failures": ["It gave no response to a field. Its gap in r²SCAN is under 0.25 eV, which is too narrow for a finite field."], "structure_from_the_learned_potential": {"cubic_cell_side_angstrom": 8.728, "positions_angstrom": {"B": [[5.334, 3.506, 6.06], [6.737, 0.023, 6.129], [1.955, 7.434, 5.216], [6.262, 5.804, 4.681], [1.825, 6.378, 1.02], [2.766, 8.212, 2.864], [8.038, 5.408, 4.307], [8.49, 1.762, 6.728], [3.331, 1.59, 4.97], [6.677, 2.91, 3.605], [5.468, 3.77, 2.76], [3.492, 2.854, 6.08], [2.179, 2.411, 8.409], [7.172, 5.866, 6.927], [6.931, 2.631, 6.145], [7.726, 7.977, 0.985], [8.676, 3.774, 1.841], [0.303, 7.139, 4.648], [1.738, 4.168, 2.167], [6.814, 4.652, 3.316], [4.429, 2.844, 4.629], [1.664, 1.676, 6.874], [1.145, 8.698, 8.291], [5.888, 8.012, 3.079], [7.785, 7.924, 5.215], [0.58, 2.887, 7.835], [5.257, 7.537, 0.734], [2.872, 5.273, 7.078], [3.21, 3.193, 2.264], [4.767, 5.493, 8.486], [1.591, 4.311, 4.773], [1.65, 6.487, 6.628], [5.039, 1.136, 4.443], [3.926, 0.967, 1.765], [3.232, 6.812, 6.394], [0.947, 0.618, 2.143], [5.943, 2.636, 7.502], [5.644, 7.483, 7.141], [7.867, 2.143, 2.495], [7.982, 8.494, 3.576], [6.842, 1.795, 0.884], [5.359, 8.179, 5.444], [1.256, 3.628, 0.629], [7.488, 4.485, 0.377], [5.504, 2.983, 1.233], [3.412, 5.335, 3.321], [3.89, 5.426, 5.567], [0.634, 8.262, 5.911], [8.149, 2.818, 0.473], [8.293, 6.44, 2.222], [8.198, 3.571, 3.535], [0.084, 6.559, 8.229], [3.483, 0.019, 8.078], [6.069, 4.923, 1.658]], "C": [[6.598, 3.189, 0.081], [2.158, 4.934, 0.607], [6.366, 8.085, 8.552], [7.04, 1.172, 7.121], [0.279, 4.264, 7.033], [3.574, 3.121, 8.456], [1.778, 5.143, 3.429], [2.288, 0.937, 8.046], [4.428, 2.669, 7.308], [3.888, 6.143, 2.042], [7.618, 5.064, 1.866], [4.028, 2.591, 1.08], [0.443, 8.585, 0.921], [2.386, 0.974, 2.616], [5.388, 5.047, 5.873], [3.122, 7.803, 4.312], [8.165, 5.206, 7.901], [8.716, 1.086, 3.28], [4.049, 8.106, 6.701], [2.746, 4.257, 5.846], [0.418, 3.239, 4.731], [3.036, 7.264, 1.641], [3.907, 8.278, 0.787], [0.848, 1.717, 4.382], [1.413, 4.955, 6.38], [3.852, 0.126, 5.26], [4.09, 3.798, 3.408], [5.247, 0.809, 2.882], [0.791, 1.064, 5.749], [3.957, 6.562, 4.377], [5.082, 6.057, 1.253], [3.371, 4.681, 8.457], [6.675, 0.729, 8.474], [6.165, 1.96, 2.372], [8.354, 3.296, 6.043], [0.546, 6.063, 3.523], [5.367, 7.043, 4.286], [0.711, 7.585, 7.323], [0.407, 7.017, 0.968], [2.246, 1.572, 3.891], [7.645, 6.31, 5.478], [5.65, 5.845, 7.206], [6.005, 2.396, 4.898], [7.259, 7.719, 2.451]]}}, "structure_relaxed_by_dft": {"cubic_cell_side_angstrom": 8.728, "positions_angstrom": {"B": [[5.416, 3.494, 6.075], [6.834, 8.705, 6.183], [1.911, 7.423, 5.165], [6.259, 5.795, 4.658], [1.833, 6.415, 1.035], [2.811, 8.258, 2.86], [8.024, 5.393, 4.274], [8.594, 1.77, 6.826], [3.303, 1.58, 4.985], [6.676, 2.894, 3.661], [5.432, 3.731, 2.795], [3.419, 2.792, 6.145], [2.196, 2.373, 8.243], [7.177, 5.842, 6.937], [6.966, 2.546, 6.186], [7.707, 8.079, 0.93], [8.658, 3.816, 1.894], [0.309, 7.02, 4.749], [1.671, 4.167, 2.185], [6.775, 4.659, 3.336], [4.37, 2.868, 4.64], [2.193, 1.429, 6.446], [1.204, 8.693, 8.26], [5.857, 8.062, 3.079], [7.732, 7.903, 5.104], [0.564, 2.853, 8.021], [5.26, 7.503, 0.723], [2.853, 5.265, 7.066], [3.168, 3.237, 2.227], [4.771, 5.482, 8.455], [1.569, 4.309, 4.78], [1.592, 6.494, 6.537], [5.002, 1.147, 4.467], [3.936, 0.973, 1.742], [3.237, 6.804, 6.303], [0.94, 0.647, 2.102], [5.952, 2.66, 7.547], [5.682, 7.463, 7.144], [7.871, 2.207, 2.489], [7.916, 8.535, 3.538], [6.823, 1.79, 0.932], [5.425, 8.138, 5.462], [1.242, 3.711, 0.621], [7.503, 4.504, 0.427], [5.46, 3.014, 1.264], [3.382, 5.37, 3.357], [3.882, 5.355, 5.515], [0.393, 8.347, 6.005], [8.135, 2.815, 0.568], [8.235, 6.491, 2.234], [8.162, 3.63, 3.593], [0.069, 6.557, 8.246], [3.565, 0.002, 8.043], [6.016, 4.851, 1.632]], "C": [[6.571, 3.209, 0.137], [2.176, 4.989, 0.581], [6.363, 8.071, 8.534], [7.122, 1.15, 7.151], [0.284, 4.223, 7.098], [3.557, 3.128, 8.431], [1.743, 5.152, 3.44], [2.356, 0.903, 7.877], [4.456, 2.655, 7.321], [3.851, 6.146, 2.044], [7.571, 5.102, 1.886], [3.993, 2.585, 1.084], [0.476, 8.613, 0.869], [2.365, 0.992, 2.596], [5.378, 5.033, 5.867], [3.129, 7.864, 4.318], [8.154, 5.207, 7.935], [8.7, 1.101, 3.253], [4.091, 8.069, 6.669], [2.74, 4.216, 5.843], [0.415, 3.231, 4.775], [3.034, 7.299, 1.637], [3.934, 8.292, 0.782], [0.822, 1.731, 4.36], [1.4, 4.925, 6.401], [3.903, 0.115, 5.275], [4.038, 3.81, 3.424], [5.21, 0.84, 2.905], [0.874, 1.061, 5.746], [3.936, 6.58, 4.408], [5.046, 6.019, 1.246], [3.389, 4.691, 8.44], [6.699, 0.731, 8.519], [6.124, 1.996, 2.42], [8.39, 3.262, 6.091], [0.511, 6.1, 3.507], [5.367, 7.048, 4.289], [0.735, 7.559, 7.324], [0.387, 7.034, 0.961], [2.219, 1.579, 3.879], [7.638, 6.292, 5.483], [5.652, 5.825, 7.204], [5.974, 2.369, 4.941], [7.212, 7.756, 2.4]]}}, "run_times": ["melt and quenches on learned NEPs in LAMMPS, and an anneal on PET-MAD-S 1.6, 6 runs (98 to 102 atoms): 4,090 to 6,763 s each on 4 vCPUs (AMD EPYC, Intel Xeon).", "r²SCAN+rVV10 relaxation in VASP, 6 runs (98 to 102 atoms): 329 to 1,590 s each on 16 vCPUs (AMD EPYC, Intel Xeon).", "r²SCAN response to a field in VASP, with no result: 36 s on 16 vCPUs (AMD EPYC).", "r²SCAN+rVV10 elastic constants in VASP, 5 runs (98 to 102 atoms): 504 to 1,342 s each on 16 vCPUs (AMD EPYC, Intel Xeon).", "HSE06 levels in VASP, 4 runs (98 to 102 atoms): 45 to 58 s each on 16 vCPUs (AMD EPYC, Intel Xeon).", "r²SCAN optical spectrum in VASP, 4 runs (98 to 102 atoms): 152 to 211 s each on 16 vCPUs (AMD EPYC, Intel Xeon).", "r²SCAN response to a field in VASP, 3 runs (98 to 102 atoms): 507 to 739 s each on 16 vCPUs (AMD EPYC, Intel Xeon).", "r²SCAN+rVV10 force constants in VASP, 3 runs (98 to 102 atoms): 452 to 583 s each on 16 vCPUs (AMD EPYC, Intel Xeon).", "r²SCAN+rVV10 elastic constants in VASP, with no result: 362 s on 16 vCPUs (AMD EPYC)."]}